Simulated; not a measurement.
{"formula": "Cr(Se2O5)(HSeO3)", "space_group": "P2_1/c", "property": "magnetic ground state among collinear orders", "method": {"name": "r²SCAN+U (U = 1 eV on Cr)", "program": "dft", "known_error": "On oxides and halides with a U in our tests, it told rightly whether a magnet has a net moment or is an antiferromagnet in 158 of 184, missed measured ordered moments by 0.3 μB on average, and gave an order to 10 of 11 that really have none. Its competing phases and elements may have used any of our builds. Put on one zero, their energies agreed within 0.13 meV per atom in nine of ten, but about one magnetic run in fifty ended in another state."}, "notes": ["The moments are spins alone, and a site's is that within a sphere whose radius is about 0.4 of its atom's shortest bond.", "In our tests on oxides, the gap in r²SCAN with a U missed measured ones by 0.5 eV on average, and was about as often too wide as too narrow."], "caution": "Some of these results are doubtful; see the notes after them.", "values": {"magnetic_order": "antiferromagnetic", "kind_of_order_is_decided_in_this_method": false, "net_moment_μB_per_formula_unit": 0.0, "site_moments_μB": {"Cr": [2.43, -2.43]}, "list_of_orders": [{"order": "spins opposed in all of the Cr–Cr pairs at 5.30 Å, none at 5.52 Å, all at 5.66 Å and none at 6.63 Å", "energy_meV_per_magnetic_atom": -0.5}, {"order": "the ground state's order (spins opposed in all of the Cr–Cr pairs at 5.30 Å, none at 5.52 Å, none at 5.66 Å and all at 6.63 Å)", "energy_meV_per_magnetic_atom": -0.4}, {"order": "spins opposed in none of the Cr–Cr pairs at 5.30 Å, none at 5.52 Å, all at 5.66 Å and all at 6.63 Å", "energy_meV_per_magnetic_atom": -0.1}, {"order": "spins opposed in all of the Cr–Cr pairs at 5.30 Å, half at 5.52 Å, half at 5.66 Å and none at 6.63 Å", "energy_meV_per_magnetic_atom": 0.0}, {"order": "parallel spins", "energy_meV_per_magnetic_atom": 0}]}, "structure": {"cell": {"a": 7.41, "b": 12.703, "c": 10.429, "beta": 133.66}, "sites": [["Cr", "4e", 0.127, 0.1785, 0.4477], ["H", "4e", 0.4214, 0.1176, 0.0772], ["Se", "4e", 0.0056, 0.6334, 0.4214], ["Se", "4e", 0.2955, 0.0088, 0.7301], ["Se", "4e", 0.3466, 0.6991, 0.9408], ["O", "4e", 0.0896, 0.7055, 0.7237], ["O", "4e", 0.1067, 0.0963, 0.2768], ["O", "4e", 0.154, 0.6034, 0.1094], ["O", "4e", 0.1585, 0.2431, 0.1283], ["O", "4e", 0.3069, 0.6869, 0.5231], ["O", "4e", 0.3602, 0.0689, 0.6223], ["O", "4e", 0.4015, 0.0437, 0.0984], ["O", "4e", 0.4261, 0.2421, 0.0344]], "relaxed_in": "r²SCAN+U (U = 1 eV on Cr)", "starting_structure": "a calculated one from the Materials Project"}, "ground_state": {"method": "r²SCAN+U", "program": "dft", "energy_above_hull_meV_per_atom": 0}, "notes_on_the_results": {"notes": ["By their coarse meshes of k-points, the list's energies can be several meV off.", "The lowest orders that were compared lie within 1 meV per magnetic atom of each other, so in this method the crystal would order only below about 10 K, if at all, unless other pairs of spins couple more strongly.", "The magnetic order is undecided, since the lowest states are too close to rank with confidence. One of them has a net moment of 3.0 μB per formula unit, and the values are for another. Spins are opposed in all of the Cr–Cr pairs at 5.30 Å and in none at 5.52 Å. The spins form alternating (1 0 −2) layers, 2.4 to 2.8 Å apart.", "This is the lowest state found from 14 collinear starts. The list's distances and energies, per Cr, are from rougher runs with fewer k-points, on the structure relaxed from parallel spins. With the full k-points, and relaxed only where that promised a gain, this state lies 0.4 meV per Cr below parallel spins. Relaxing this order promised next to no gain, so its structure is the one to which the parallel start relaxed. The order that is lowest in the list has no final run to set against this one, so the pattern of the opposed spins is in doubt. The gap depends on the order: in r²SCAN+U and on the same k-points, another state, with a net moment of 3.0 μB per formula unit, has a gap that is 0.15 eV narrower. In the rougher runs, an opposed order at −0.5 meV per Cr has a gap in r²SCAN+U that is 0.36 eV wider than parallel spins'. The list leaves out further states, from 0.0 up."]}}